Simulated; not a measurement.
{"formula": "AuScOSe", "space_group": "P222_1", "property": "Mössbauer parameters", "of": {"nucleus": "197Au"}, "method": {"name": "r²SCAN", "program": "dft", "known_error": "Those of linear gold(I) were 11 to 38% too small, and those of square-planar gold(III) up to 1.9 mm/s off, most of all where the measured one is near zero."}, "notes": ["Spin–orbit coupling is left out, which can move the gradients at and beside Au. In our tests it moved some heavy elements' by next to nothing, and Bi's in Bi₂Se₃ by over half.", "The line was fitted to shifts from −1.47 to +2.45 mm/s, so one outside that range may be further off.", "The remaining notes are on the crystal's structure and ground state.", "In our tests on compounds of Rh, Ir, Pd, Pt or Au with oxygen or a halogen, the gap in r²SCAN was typically 30 to 50% narrower than HSE06's, which may itself be too wide."], "structure": {"cell": {"a": 5.471, "b": 10.608, "c": 5.463}, "sites": [["Au", "2a", 0.333, 0, 0], ["Au", "2c", 0, 0.2347, 0.25], ["Sc", "2c", 0, 0.5842, 0.25], ["Sc", "2d", 0.5, 0.4145, 0.25], ["O", "2b", 0.2469, 0.5, 0], ["O", "2b", 0.7471, 0.5, 0], ["Se", "4e", 0.3123, 0.2266, 0.9472]], "relaxed_in": "r²SCAN", "starting_structure": "a calculated one from the Open Quantum Materials Database"}, "values": {"sites": {"Au1": {"isomer_shift_mm_per_s": null, "quadrupole_splitting_mm_per_s": -4.24, "Vzz_1e21_V_per_m2": -39.9, "asymmetry": 0.05, "Vzz_axis": "towards a neighbouring Se"}, "Au2": {"isomer_shift_mm_per_s": null, "quadrupole_splitting_mm_per_s": -6.36, "Vzz_1e21_V_per_m2": -59.9, "asymmetry": 0.03, "Vzz_axis": "towards a neighbouring Se"}}}, "ground_state": {"method": "r²SCAN", "program": "dft", "energy_above_hull_meV_per_atom": 104, "magnetic_order": "none"}, "notes_on_the_results": {"notes": ["The parameters are for atoms at rest. Velocities are for the γ ray of 77.3 keV. The splitting has the sign of eQVzz, for the ground level's tabulated quadrupole moment Q of +547 mb (Stone, IAEA, INDC(NDS)-0833, 2021). A site's number counts its element's sites in the structure's order.", "At Au1 the isomer shift comes out as +1.41 mm/s.", "At Au2 the isomer shift comes out as +3.82 mm/s.", "By Löwdin's projections in the DFT code, Au1's d orbitals hold 9.74 electrons, and dxy + dx²−y² − (dxz + dyz)/2 − dz² is +0.21, with z along the axis of Vzz; Au2's d orbitals hold 9.67 electrons, and dxy + dx²−y² − (dxz + dyz)/2 − dz² is +0.21, with z along the axis of Vzz. These counts move charge from anions to cations, so they compare only between sites with like neighbours, and to about 0.03 electron. A positive imbalance makes Vzz more positive, but uneven p orbitals, which aren't counted, often outweigh it.", "The isomer shift is against a source in Pt, from the density at the nucleus by a straight line that is fitted to the measured shifts of 12 sites. It misses those by nearly a fifth of their range, so the shift isn't given as a value.", "The remaining notes are on the crystal's structure and ground state.", "The crystal's relaxation began in space group P2_1 with 16 atoms in the primitive cell, and ended within 0.03 Å of the higher symmetry of space group P222_1."]}, "run_times": {"this_property": ["r²SCAN single point with electric field gradients (16 atoms, 140 k-points): 48 s on 4 vCPUs (Intel Xeon).", "r²SCAN single point (16 atoms, 140 k-points): 22 s on 16 vCPUs (AMD EPYC).", "Together these used 9.1 vCPU-minutes."]}}